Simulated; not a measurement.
{"formula": "MgCu5Zn2", "space_group": "Immm", "property": "plasma frequency and Fermi velocity", "method": {"name": "r²SCAN", "program": "The DFT code and BoltzTraP2 26.3.1", "known_error": "In our tests on 28 metals, its plasma frequencies missed the measured ones by 13% in the median and were mostly too high, most of all in the magnets Fe and FeSn, at 1.7 and 2.6 times the measured."}, "notes": ["BoltzTraP2 interpolated the bands from 6422 irreducible k-points. The sums over the Fermi surface are at 300 K, without spin–orbit coupling. The plasma frequency is Drude's, unscreened. All electrons are taken to have one mean free path λ, which isn't calculated. Correlations that make electrons heavier are left out."], "structure": {"cell": {"a": 2.666, "b": 7.878, "c": 9.882}, "sites": [["Mg", "2a", 0, 0, 0], ["Cu", "2d", 0.5, 0, 0.5], ["Cu", "8l", 0, 0.2287, 0.3717], ["Zn", "4j", 0.5, 0, 0.2511]], "relaxed_in": "r²SCAN", "starting_structure": "a calculated one from the Alexandria database"}, "values": {"plasma_frequency_eV": 7.75, "rms_fermi_velocity_1e5_m_per_s": 10.2, "resistivity_times_mean_free_path_1e-16_ohm_m2": 8.68, "lowest_plasma_frequency_eV": 7.56, "highest_plasma_frequency_eV": 7.95, "resistivity_times_mean_free_path_along_best_axis_1e-16_ohm_m2": 8.37, "resistivity_times_mean_free_path_along_worst_axis_1e-16_ohm_m2": 9.11}, "ground_state": {"method": "r²SCAN", "program": "dft", "energy_above_hull_meV_per_atom": 90, "magnetic_order": "none"}, "notes_on_the_results": {"notes": ["The plasma frequency is 7.95 eV along c, 7.73 along b and 7.56 along a, with a root mean square of 7.75. On their own k-mesh, these sums have 0.29 states per eV and atom at the Fermi level.", "The resistivity times λ is 8.37 × 10⁻¹⁶ Ω m² along c, 8.60 along a and 9.11 along b, with a harmonic mean of 8.68."]}, "run_times": {"this_property": ["r²SCAN single point with band energies (8 atoms, 432 k-points, bands at 144 k-points): 20 s on 4 vCPUs (Intel Xeon).", "r²SCAN single point with band energies, 14 runs (8 atoms, 432 k-points): from 12 s (bands at 1,070 k-points) to 45 s (bands at 1,071 k-points) on 16 vCPUs, summing to 4.8 min.", "BoltzTraP2, band interpolation and Boltzmann transport, 4 runs (8 atoms, 6 bands): from 8 s (144 irreducible k-points) to 26 s (2,177 irreducible k-points) on 4 vCPUs (AMD EPYC), summing to 55 s.", "BoltzTraP2, band interpolation and Boltzmann transport (8 atoms, 6 bands, 6,422 irreducible k-points): 2.2 min on 32 vCPUs (AMD EPYC).", "Together these used 2.5 vCPU-hours."]}}